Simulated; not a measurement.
{"formula": "C14H12O8SZn", "space_group": "P2/c", "property": "orbital make-up of the electronic states", "method": {"name": "r²SCAN+rVV10, with Löwdin's projections of the states", "program": "our DFT code", "known_error": "In our tests on 61 crystals, our DFT code and VASP agreed within 0.05 eV on a centre and 1 point on a share nine times in ten, but another choice of orbitals often changes a share by 10 to 60% of itself, and typically moves a centre by 0.1 eV, or by 0.3 for an early metal's d and 0.7 for a metal's p."}, "notes": ["Our DFT code projects the states on free atoms' orbitals, made orthogonal by Löwdin's method, and our own script averages over energy, so counts and shares are approximate.", "A shell's centre is the mean energy of the middle 80% of its filled states, over all its element's atoms, and its marks are the means around their 10% and 90% points. Its count includes its share of the bonds, so a formally empty shell has one too.", "In our tests against measurement (in arXiv:1505.05245 and arXiv:2007.11150), r²SCAN put the d states of Zn and Cd 1.6 to 3.2 eV too high.", "Energies are from the valence-band top, and states are counted down to −12 eV, or −17 for Zn 3d. A shell may have gaps between its marks, so its centre is a mean and needn't be a level. Weight in a distant band can pull a mark far out, and the centre too.", "The shares of the highest filled and the lowest empty state are means over any states that are degenerate with them. Those within 0.3 eV can differ, since a flatter band nearby can outweigh that state.", "The rest of the states lies in shells that aren't named, such as most elements' outer s, or in no orbital, as between the atoms. Most metals' empty p shells aren't projected on, so their neighbours' counts and shares take in part of that weight.", "The remaining notes are on the crystal's structure and ground state.", "The gap in r²SCAN+rVV10 is typically 20 to 30% too narrow, by our tests."], "caution": "Some of these results are doubtful; see the notes after them.", "values": {"filled_shells": {"Zn 3d": {"electrons_per_atom": 10.0, "centre_eV": -4.08, "lower_mark_eV": -5.7, "upper_mark_eV": -2.1}, "H 1s": {"electrons_per_atom": 0.6, "centre_eV": -5.57, "lower_mark_eV": -9.0, "upper_mark_eV": -2.4}, "C 2p": {"electrons_per_atom": 2.7, "centre_eV": -4.18, "lower_mark_eV": -9.1, "upper_mark_eV": -0.4}, "O 2p": {"electrons_per_atom": 4.9, "centre_eV": -3.18, "lower_mark_eV": -7.2, "upper_mark_eV": -0.7}, "S 3p": {"electrons_per_atom": 1.8, "centre_eV": -6.62, "lower_mark_eV": -11.0, "upper_mark_eV": -3.6}}, "shares_within_0.3_eV_of_the_valence_band_top_percent": {"C 2p": 77, "O 2p": 21, "Zn 3d": 1, "the rest": 1}, "shares_within_0.3_eV_of_the_conduction_band_bottom_percent": {"C 2p": 76, "O 2p": 14, "S 3p": 3, "the rest": 7}, "shares_of_the_highest_filled_state_percent": {"C 2p": 80, "O 2p": 18, "Zn 3d": 1, "the rest": 1}, "shares_of_the_lowest_empty_state_percent": {"C 2p": 78, "O 2p": 13, "S 3p": 2, "the rest": 6}}, "structure": {"cell": {"a": 13.032, "b": 4.922, "c": 12.026, "beta": 116.23}, "sites": [["Zn", "2e", 0, 0.0423, 0.25], ["H", "4g", 0.0712, 0.2388, 0.6028], ["H", "4g", 0.0992, 0.4001, 0.7302], ["H", "4g", 0.1357, 0.3251, 0.1149], ["H", "4g", 0.2879, 0.0094, 0.2502], ["H", "4g", 0.3236, 0.4887, 0.9057], ["H", "4g", 0.4751, 0.1747, 0.039], ["C", "4g", 0.1346, 0.3642, 0.4292], ["C", "4g", 0.2117, 0.2976, 0.1014], ["C", "4g", 0.2222, 0.4341, 0.0053], ["C", "4g", 0.2958, 0.118, 0.176], ["C", "4g", 0.316, 0.3846, 0.981], ["C", "4g", 0.39, 0.0762, 0.1524], ["C", "4g", 0.4008, 0.2065, 0.0555], ["O", "4g", 0.0711, 0.229, 0.6854], ["O", "4g", 0.0688, 0.2531, 0.4659], ["O", "4g", 0.1287, 0.3059, 0.3223], ["O", "4g", 0.4567, 0.2917, 0.8245], ["S", "2f", 0.5, 0.8542, 0.25]], "relaxed_in": "r²SCAN+rVV10", "starting_structure": "a measured one from the Crystallography Open Database"}, "ground_state": {"method": "r²SCAN+rVV10", "program": "our DFT code", "energy_above_hull_meV_per_atom": 194, "magnetic_order": "none"}, "notes_on_the_results": {"notes": ["What a shell has below the lowest energy that is counted, as in the 2s bands of N, O and F, is left out, so its count can be short. That limit may run through a band here, so the marks and centres of S 3p may depend on it."]}, "run_times": {"this_property": ["Our DFT code, r²SCAN+rVV10 single point with density of states (72 atoms, 45 k-points, 330-point k-mesh for the density of states): 1.9 min on 16 vCPUs (AMD EPYC)."]}}